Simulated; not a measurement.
{"formula": "W5Si3", "space_group": "I4/mcm", "property": "dilute substitutional solute", "of": {"solute": "Sb"}, "method": {"name": "r²SCAN supercell, relaxed in a fixed cell and corrected for its strain", "program": "dft", "known_error": "In pure non-magnetic metals, plain r²SCAN missed 22 measured heats of solution by 0.13 eV on average and up to 0.5, 32 changes of volume by 0.6 Å³ and up to 3.8, with transition metals' the worst, and 18 bindings with a vacancy by 0.07 eV and up to 0.2, and all three heats at saturation were 0.3 to 0.7 eV too high; no compound was checked."}, "notes": ["One atom of Sb took the place of one of Si or W in a supercell of 48 atoms that repeats every 9.6 Å, and the atoms were relaxed in the fixed cell. Each of four unlike sites was calculated.", "No site between the atoms was calculated. Each relaxation kept its starting symmetry, so a lower form with less would have been missed. Zero-point motion and the entropy of vibrations are left out.", "An element's sites are numbered in the order in which the structure lists them.", "The values leave out spin–orbit coupling."], "caution": "Some of these results are doubtful; see the notes after them.", "values": {"replaces": "Si", "site": ["Si", "8h", 0.1678, 0.6678, 0], "heat_of_solution_from_its_element_eV": 2.57, "chemical_potential_of_the_replaced_atom_for_that_heat_from_its_element_eV": -0.47, "heat_of_solution_at_saturation_eV": 2.57, "change_of_volume_Å3_per_solute_atom": 8.6}, "structure": {"cell": {"a": 9.618, "c": 4.941}, "sites": [["W", "4b", 0, 0.5, 0.25], ["W", "16k", 0.0755, 0.2236, 0], ["Si", "4a", 0, 0, 0.25], ["Si", "8h", 0.1678, 0.6678, 0]], "relaxed_in": "r²SCAN", "starting_structure": "a calculated one from the Materials Project"}, "ground_state": {"method": "r²SCAN", "program": "dft", "energy_above_hull_meV_per_atom": 20, "magnetic_order": "none"}, "notes_on_the_results": {"notes": ["Its heat of solution on Si2 is 2.57 eV, counted from rhombohedral Sb (space group R-3m). That is for the growth of the host that favours the solute most, with a chemical potential, counted from the element at 0 K, of −0.47 eV for Si, in equilibrium with solid W₂Si from OQMD. It would be 3.60 eV on W2, 3.65 eV on Si1 and 4.17 eV on W1, in the growth that favours each. None of the compounds of Sb that were calculated would form first in that growth, so the heat at saturation is the same. The higher that is, the less dissolves. The host lies 20 meV per atom above its competing phases, which set the chemical potentials. Its own atoms' are on average that much higher, and one element's may be several times that, which would shift the heats.", "Relaxing moves the nearest atoms: 10 W by 0.08 Å outwards on average. By the cell's stress and the host's bulk modulus, each atom of Sb would swell the crystal by 8.6 Å³, or 60% of a mean atom's volume. For the fixed cell's strain, 0.06 eV has been taken off its energy there. For so large a misfit, larger cells changed the heats by up to 0.2 eV in our tests. No moment was put on the solute."]}, "run_times": {"this_property": ["Choice of a supercell: 3 s on 16 vCPUs (AMD EPYC).", "r²SCAN single point, 11 runs: from 31 s (48 atoms, 3×3×3 k-mesh, spin-polarised) to 2.7 min (48 atoms, 200 k-points) on 16 vCPUs (AMD EPYC), summing to 13 min.", "r²SCAN relaxation in a fixed cell, 8 runs (48 atoms, 3×3×3 k-mesh): from 25 s (4 steps) to 51 s (6 steps) on 16 vCPUs (AMD EPYC), summing to 4.8 min.", "Together these used 4.7 vCPU-hours.", "Its runs, timed or not, include those on the perfect crystal, but not any shared ones behind its elements' energies and its competing phases."]}}